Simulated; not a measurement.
{"formula": "Rb3TbSc2Se6", "space_group": "C2/m", "property": "effective masses", "method": {"name": "r²SCAN+rVV10 without spin–orbit coupling or phonons, as the bare bands' conductivity masses, averaged over each edge's carriers at 300 K", "program": "Our DFT code and BoltzTraP2 26.3.1", "known_error": "We have no test with 4f electrons in the core, and in our tests against HSE06 with spin–orbit coupling, r²SCAN's mean masses were 8% off for the electrons of 12 semiconductors and 13% off for the holes of nine, which were mostly too light."}, "notes": ["A carrier's mass is the harmonic mean over directions.", "The distance to the next band is the least at one k-point, among the states within 0.1 eV of the edge.", "Real 4f levels, which are left out, can lie within the gap, and then take the place of a band edge.", "Coordinates of k are in the reciprocal axes of the conventional cell.", "The remaining notes are on the crystal's structure and ground state.", "Tb is calculated as trivalent, with its 4f electrons held in the core, so their moment and levels are left out. Its PAW file is pslibrary's, regenerated with an added f projector that was set by agreement with VASP.", "The gap in r²SCAN+rVV10 is typically 20 to 30% too narrow, by our tests."], "structure": {"cell": {"a": 7.047, "b": 12.203, "c": 8.209, "beta": 106.65}, "sites": [["Rb", "2a", 0, 0, 0], ["Rb", "4g", 0, 0.3368, 0], ["Tb", "2d", 0, 0.5, 0.5], ["Sc", "4h", 0, 0.167, 0.5], ["Se", "4i", 0.2174, 0, 0.6902], ["Se", "8j", 0.2369, 0.327, 0.6917]], "relaxed_in": "r²SCAN+rVV10", "starting_structure": "a calculated one from the Alexandria database"}, "values": {"electron_mass_mₑ": 0.66, "electron_masses_by_direction_mₑ": {"along b": 0.57, "at 3° from a": 0.59, "at 3° from the normal to the ab plane": 0.93}, "electron_density_of_states_mass_mₑ": 1.6, "effective_density_of_conduction_states_at_300_K_per_cm3": 5e+19, "conduction_bottom_at": "zone-boundary point k = (0, 1, 0)", "distance_to_the_next_conduction_band_eV": 0.22, "hole_mass_mₑ": 0.66, "hole_masses_by_direction_mₑ": {"along a": 0.46, "along b": 0.47, "normal to the ab plane": 3.9}, "hole_density_of_states_mass_mₑ": 1.3, "effective_density_of_valence_states_at_300_K_per_cm3": 3.8e+19, "valence_top_at": "Γ", "distance_to_the_next_valence_band_eV": 0.0}, "ground_state": {"method": "r²SCAN+rVV10", "program": "our DFT code", "energy_above_hull_meV_per_atom": 7, "magnetic_order_without_4f_moments": "none"}, "notes_on_the_results": {"notes": ["Two bands meet at the valence top, to within 5 meV."]}, "run_times": {"this_property": ["Our DFT code, r²SCAN+rVV10 single point with band energies, 6 runs (12 atoms, 30 k-points): from 5 s (bands at 55 k-points) to 51 s (bands at 320 k-points) on 16 vCPUs, summing to 2.7 min.", "BoltzTraP2, band interpolation and Boltzmann transport (12 atoms, 6 bands, 640 irreducible k-points): 32 s on 4 vCPUs (AMD EPYC).", "Together these used 45 vCPU-minutes."]}}